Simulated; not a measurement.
{"material": "amorphous Zr₈₀La₂₀ oxide", "nominal_atomic_percent": {"La": 6.9, "O": 65.52, "Zr": 27.59}, "how_its_cells_were_made": "The learned potential PET-MAD-S 1.6 cooled 6 melts of about 100 atoms (starting temperature 3600 to 4400 K) at 80 to 97 K/ps, with its pressure corrected to DFT's, to 45% of their starting temperature, and then to 300 K in a few ps. VASP, in r²SCAN+rVV10 without spin, then relaxed each glass's atoms and volume at 0 K. Springs kept the hot anions from pairing. So fast a quench leaves more disorder than a real glass has, and the composition may really crystallise or unmix.", "cell": "Number 4 of 6. One cell's values scatter about the glass's.", "atoms_in_the_cell": {"La": 8, "O": 68, "Zr": 28}, "structure": {"method": "A learned potential's quench, last relaxed in r²SCAN+rVV10 by our DFT code.", "cubic_cell_side_angstrom": 11.233, "positions_angstrom": {"La": [[3.3, 10.81, 10.04], [9.39, 8.24, 8.24], [0.71, 7.73, 0.06], [3.9, 6.5, 9.72], [9.65, 5.08, 1.7], [8.71, 10.62, 5.37], [1.66, 0.22, 5.9], [7.31, 1.38, 9.13]], "O": [[0.28, 6.97, 7.89], [5.57, 8.43, 1.72], [2.66, 1.9, 9.82], [9.24, 0.12, 10.08], [9.38, 7.06, 6.07], [2.87, 6.65, 0.96], [8.0, 7.54, 9.95], [0.26, 3.02, 10.06], [2.88, 7.95, 4.07], [2.41, 8.1, 9.61], [8.07, 7.26, 1.44], [5.18, 1.16, 10.26], [7.41, 10.04, 0.73], [8.57, 4.47, 10.75], [6.08, 3.74, 9.48], [8.84, 5.64, 8.26], [6.42, 10.95, 4.68], [5.68, 0.9, 2.1], [0.9, 0.18, 10.79], [10.87, 1.08, 1.56], [2.68, 3.88, 0.29], [1.51, 0.4, 3.33], [0.45, 3.49, 1.98], [6.5, 10.79, 7.59], [11.14, 9.08, 9.48], [2.8, 2.41, 6.83], [4.25, 10.13, 3.04], [7.48, 8.57, 3.59], [5.92, 6.06, 8.11], [8.5, 10.88, 2.82], [6.94, 4.39, 6.43], [3.55, 7.57, 7.09], [4.12, 10.34, 6.74], [3.98, 4.69, 6.05], [10.28, 9.24, 4.15], [0.45, 1.44, 7.74], [5.73, 6.99, 5.16], [6.28, 2.82, 3.89], [7.87, 5.66, 4.36], [1.75, 10.43, 8.18], [5.63, 2.14, 7.34], [5.09, 3.68, 1.01], [1.01, 2.89, 4.83], [0.2, 4.17, 7.71], [1.34, 8.78, 2.36], [7.88, 1.84, 0.58], [7.25, 8.33, 7.01], [2.74, 5.11, 3.85], [10.58, 7.08, 2.63], [10.56, 0.98, 5.14], [7.28, 4.78, 2.08], [5.28, 8.87, 9.58], [2.78, 9.57, 0.66], [3.77, 1.24, 4.85], [5.84, 6.41, 10.97], [4.71, 6.26, 2.87], [9.19, 2.72, 8.5], [3.53, 4.23, 8.86], [1.15, 9.14, 5.85], [9.13, 2.92, 3.16], [8.25, 1.84, 6.0], [9.83, 10.5, 7.47], [2.69, 0.98, 1.08], [0.99, 6.35, 5.24], [10.41, 9.69, 1.09], [3.41, 2.92, 2.91], [9.8, 4.06, 5.65], [10.9, 5.74, 10.87]], "Zr": [[5.25, 4.07, 7.5], [7.24, 5.57, 9.72], [3.46, 4.81, 1.98], [9.03, 0.24, 0.86], [1.09, 10.67, 1.55], [11.0, 2.09, 3.41], [1.69, 8.42, 7.71], [7.88, 3.49, 4.8], [11.03, 11.06, 9.06], [10.11, 2.38, 6.74], [4.37, 2.94, 10.47], [6.71, 2.84, 1.91], [10.13, 4.44, 9.47], [6.67, 8.33, 11.17], [9.26, 8.68, 2.49], [5.46, 8.99, 7.56], [1.24, 2.38, 0.42], [3.51, 8.32, 2.16], [7.41, 6.4, 6.25], [3.76, 0.88, 2.8], [5.35, 0.56, 6.12], [6.71, 6.63, 2.96], [1.79, 2.99, 8.38], [3.79, 6.53, 5.11], [10.82, 5.72, 6.4], [2.92, 3.29, 4.87], [0.69, 8.04, 4.16], [6.36, 10.23, 2.72]]}}, "density": {"method": "The volume that VASP's r²SCAN+rVV10 gave after the learned potential's quench.", "known_error": "It was 4% from the measured density (root mean square) in 45 oxide glasses and dense films.", "g_per_cm3": 5.57}, "thermal_conductivity": {"method": "Calculated by the harmonic theory of Allen and Feldman, in r²SCAN+rVV10 without spin, by our plane-wave PAW DFT code. That relaxed the cell's atoms again at its volume, to 0.003 eV/Å, and found its force constants by perturbation theory, at 500 eV and Γ. They were interpolated to 4×4×4 wavevectors, with the long-ranged forces of the Born charges. A mode's diffusivity sums its couplings to the others by the heat flux, and we gave that sum's delta function a Gaussian's standard deviation of 1 meV, which is four spacings of the lower half of the modes. The modes have Bose–Einstein statistics, and the structure is frozen at every temperature. Anharmonicity, the long free paths of sound waves, any electrons' heat and a film's interfaces are left out.", "known_error": "It usually reads low, and it failed its check on films. For about 55 bulk oxide glasses at room temperature, it gave a median 0.8 of the measured value, and 0.65 to 1.1 for eight in ten. About a quarter of those were measured as diffusivities, which we multiplied by our own heat capacities. For 19 oxide and nitride films the median was 0.8 too, but that range was 0.5 to 1.6, and it predicted the changes between one laboratory's films no better than assuming none. In–Zn and In–Ga–Zn oxides read 0.45 to 0.75, and no oxide of Hf or Zr could be checked. Other temperatures are nearly unchecked, and the cold values can be much lower still, as Si₃N₄'s was at 100 K.", "cautions": ["Some of these results are doubtful; see the notes after them."], "at_300_k_w_per_m_k": 0.904, "along_x_y_and_z_at_300_k_w_per_m_k": [0.917, 0.896, 0.899], "by_temperature_w_per_m_k": {"100 K": 0.455, "150 K": 0.634, "200 K": 0.759, "250 K": 0.845, "300 K": 0.904, "400 K": 0.976, "500 K": 1.01, "600 K": 1.04}, "notes_on_the_results": {"cautions": ["In this cell, some interpolated modes away from Γ are imaginary, and are left out."]}}, "dielectric_response": {"method": "Perturbation theory in r²SCAN+rVV10 by our DFT code, on a shifted 2×2×2 mesh, with the ions' part from the harmonic modes at Γ. One soft mode can dominate that part in a cell.", "known_error": "These weren't themselves checked against measurements. In 356 oxide cells both constants were a median 2% above those of a method in VASP, whose static constant erred by about 25% against measured oxides. That one was 1.6 to 1.8 times too high for five of nine films with much La or Zr, and only 0.4 to 0.6 of the four highest measured constants, those of Nb₂O₅, SrTa₂O₆, LaLuO₃ and a bismuth borate.", "electronic_dielectric_constant": 4.48, "static_dielectric_constant": 25.8, "mean_born_charges_e": {"La": 4.27, "O": -2.59, "Zr": 5.08}}, "run_times": ["r²SCAN+rVV10 relaxation, perturbation theory with a field and Allen–Feldman sums in our DFT code (104 atoms): 662 s on 16 vCPUs (AMD EPYC)."]}